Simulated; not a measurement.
{"formula": "Sc2O2S", "space_group": "P6_3/mmc", "property": "point defect", "of": {"defect": "interstitial O"}, "method": {"name": "HSE06 supercell at one k-point, with the atoms held where r²SCAN left them after a search in PBEsol, and corrected for its size", "program": "VASP 6.6.1, with our DFT code for the band gap and the permittivities, and pydefect 0.10.1 for the correction", "known_error": "This sort of defect wasn't checked systematically, but donors' levels deeper than 0.1 eV were 0.3 eV from measured ones on average, and anion vacancies' 0.5 eV."}, "notes": ["Charges from +2 to −2 were calculated, in a supercell of 90 atoms whose images lie 10.6 Å apart. There, at one mean-value k-point, away from Γ, VASP relaxed 16 defect structures with PBEsol, and then, with r²SCAN, the best at each charge that the defect held. A relaxation stops, often at its first step in the second functional, once it is predicted to gain under 4 meV more in the first or 8 meV in the second, and that gain is counted. One that runs out of steps may have up to 50 meV left. The size correction (after Kumagai and Oba) uses a static permittivity of 15.2 to 19.6 by axis.", "Only its likeliest places were calculated, so a lower one may have been missed. Only the nearest neighbours are listed, so longer bonds may be left out.", "The remaining notes are on the crystal's structure and ground state.", "The gap in r²SCAN is typically 20 to 30% too narrow, by our tests."], "caution": "Some of these results are doubtful; see the notes after them.", "structure": {"cell": {"a": 3.528, "c": 12.543}, "sites": [["Sc", "4f", "1/3", "2/3", 0.1065], ["O", "4f", "1/3", "2/3", 0.5652], ["S", "2b", 0, 0, 0.25]], "relaxed_in": "r²SCAN", "starting_structure": "a measured one from the Crystallography Open Database"}, "values": {"host_band_gap_eV": 3.18, "stable_charges": [0, -2], "further_charges_may_be_stable": true, "transition_levels": [{"charges": "0/-2", "above_valence_band_eV": 1.55, "below_conduction_band_eV": 1.64}]}, "ground_state": {"method": "r²SCAN", "program": "our DFT code", "energy_above_hull_meV_per_atom": 0, "magnetic_order": "none"}, "notes_on_the_results": {"notes": ["VASP then ran HSE06 on three of the defect's structures and on the perfect cell, with the atoms held. Those are the states that were stable in r²SCAN or might become so, and the hybrid hasn't tested any other charge. The valence-band top is the perfect cell's highest level, moved by r²SCAN's step from its k-point to the true top, and the gap of 3.2 eV is HSE06's by our DFT code.", "As the Fermi level rises through the gap, the defect's charge goes from 0 to −2. (0/−2) lies 1.55 eV above the valence-band top and 1.64 eV below the conduction-band bottom. It takes more than one electron at once (negative U), and there the charge −1 lies 1.50 eV higher. No positive state was found to be stable in the gap.", "Counting from the valence-band top, the study from r²SCAN's energies, in the same gap, has (0/−2) at 1.32 eV.", "At a charge of −2, it has 6 Sc at 2.28 Å and 6 O at 2.38 Å. At a charge of 0, it has 1 S at 1.61 Å.", "At a charge of +1, r²SCAN's own state would be stable. It is left out, since this method can't put a further hole's energy on the same footing as the trapped first one's, so the defect may well turn positive.", "HSE06 often makes so wide a gap too narrow, by a few tenths of an eV or, in the widest, by over 2 eV, so levels may lie further from one edge or both than is given, and one just inside the true gap may be missed."]}, "run_times": {"this_property": ["Our DFT code, r²SCAN single point (10 atoms, 98 k-points): 7 s on 4 vCPUs (AMD EPYC).", "Our DFT code, HSE06 single point with band energies (10 atoms, 98 k-points, bands at 1 k-point): 37 s on 16 vCPUs (AMD EPYC).", "Our DFT code, r²SCAN single point with band energies (10 atoms, 192 k-points, bands at 4 k-points): 7 s on 4 vCPUs (AMD EPYC).", "Our DFT code, r²SCAN DFPT Γ-point phonons, permittivity and Born charges with their ground state (10 atoms, 98 k-points, further k-points of its own for the field's response): 21 s on 16 vCPUs (AMD EPYC).", "pydefect, finite-size charge corrections, 20 runs: 2 to 4 s each on 4 vCPUs, summing to 45 s.", "Its runs, timed or not, include those on the perfect crystal, and the semilocal search for the defect's structures."]}}